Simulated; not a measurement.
{"formula": "BaP3", "space_group": "C2/m", "property": "point defect", "of": {"defect": "N on P's site", "site": ["P", "8j", 0.0839, 0.2669, 0.7095]}, "method": {"name": "r²SCAN+rVV10 supercell at one k-point, searched from several starting structures in PBEsol, corrected for its size, and set against HSE06's band edges", "program": "VASP 6.6.1, with our DFT code for the band edges and the permittivity, and pydefect 0.10.1 for the correction", "known_error": "This sort of defect wasn't checked systematically, but donors' levels deeper than 0.1 eV were 0.4 eV from measured ones on average, and anion vacancies' 0.6 eV; formation energies were 0.5 eV off for Schottky and Frenkel pairs, nearly all in halides, and a like calculation of neutral oxygen vacancies was 0.8 eV off."}, "notes": ["Charges from +2 to −2 were calculated, in a supercell of 48 atoms whose images lie 9.5 Å apart. There, at one mean-value k-point, away from Γ, VASP relaxed 16 defect structures with PBEsol, and then, with r²SCAN+rVV10, the best at each charge that the defect held. A relaxation stops, often at its first step in the second functional, once it is predicted to gain under 4 meV more in the first or 8 meV in the second, and that gain is counted. One that runs out of steps may have up to 50 meV left. The size correction (after Kumagai and Oba) uses a static permittivity of 12.2 to 15.1 by axis. Of two sites it is on the one that is lowest at a charge of 0, by 0.29 eV in PBEsol. Its other charges were started only there, and on another site its levels may differ.", "N₂ is taken as no richer than at 1000 K and 1 bar, and all else is at 0 K."], "caution": "Some of these results are doubtful; see the notes after them.", "values": {"host_band_gap_eV": 1.17, "stable_charges": [1, 0], "transition_levels": [{"charges": "+1/0", "above_valence_band_eV": 0.17, "below_conduction_band_eV": 0.99}], "formation_energy_with_fermi_level_at_valence_band_top_eV": {"+1": 1.18, "0": 1.35}, "formation_energy_with_fermi_level_in_mid_gap_eV": 1.35, "growth_for_these_energies": {"favours_the_defect": "most", "chemical_potentials_from_elements_at_0_K_eV": {"N": -1.19, "P": -0.35}, "in_equilibrium_with": ["solid BaP₂ from the Materials Project", "solid BaP₂N₄ from the Materials Project"]}, "unpaired_electrons": {"+1": 1, "0": 0}, "capture_of_a_carrier": {"charge_before": 1, "captures": "electron", "zero_phonon_line_eV": 0.99, "relaxation_energy_eV": 0.35, "mean_phonon_energy_meV": 38, "huang_rhys_factor": 9.1, "classical_barrier_to_nonradiative_capture_eV": 0.3, "emission_peak_if_radiative_eV": 0.65, "emission_width_at_300_K_eV": 0.34}}, "structure": {"cell": {"a": 11.673, "b": 7.664, "c": 4.764, "beta": 112.63}, "sites": [["Ba", "4i", 0.1729, 0, 0.3139], ["P", "4i", 0.4079, 0, 0.0194], ["P", "8j", 0.0839, 0.2669, 0.7095]], "relaxed_in": "r²SCAN+rVV10", "starting_structure": "a calculated one from the Materials Project"}, "ground_state": {"method": "r²SCAN+rVV10", "program": "our DFT code", "energy_above_hull_meV_per_atom": 0, "magnetic_order": "none"}, "notes_on_the_results": {"notes": ["Aligned by the mean electrostatic potential, HSE06's valence-band top lies 0.28 eV below r²SCAN+rVV10's, and its conduction-band bottom 0.18 eV above r²SCAN+rVV10's, whose gap is 0.71 eV with the supercell's settings. Unless it is said below, a deep level stays put while those edges move, so its depth changes by that edge's shift.", "At a charge of 0, it has 2 P at 1.68 to 1.73 Å, where P had 2 P at 2.19 Å, and lies 0.3 Å off the site. At a charge of +1, with one unpaired electron and 54% of the atoms' spin on one N and one P, it has 2 P at 1.68 Å, where P had 2 P at 2.19 Å, and lies 0.4 Å off the site.", "At a charge of +1 the defect can capture an electron from the conduction-band bottom, which frees 0.99 eV. The atoms then move, by 2.9 amu^½ Å in mass-weighted distance, and give 0.35 eV to phonons, so the emission peaks at 0.65 eV. Of that relaxation, 0.07 eV is the correction for the cell's size, mostly for the ions' polarisation beyond it. The motion and its forces are only those within the cell. By the forces that set off that motion, the phonons' mean energy is 38 meV, and so the Huang–Rhys factor is 9.1. That makes the band 0.27 eV wide at half its height in the cold, and 0.34 eV at 300 K. The two states' parabolas cross 0.30 eV up, which is the classical barrier to capture without light. Any error in HSE06's gap passes into these energies. Stiff modes rule the phonons' mean energy, so the Huang–Rhys factor is a lower bound. In our tests in GaN, this method's emission peaks were 0.15 to 0.9 eV too low.", "These numbers aren't settled, and are only for information. With the Fermi level at the valence-band top, the formation energy came out at 1.24 eV at a charge of +2.", "With the Fermi level at the valence-band top, the formation energy is 3.59 eV at a charge of −1 and 5.10 eV at −2. By these runs those charges are never stable, and in a larger cell the defect may not keep them.", "The level (+1/0) lies inside r²SCAN's own valence band, and would leave the gap if it moved with that edge to HSE06's. An electron that might trap itself beside it wasn't sought. Only the nearest neighbours are listed, so longer bonds may be left out.", "The remaining notes are on the crystal's structure and ground state.", "At its size, the gap in r²SCAN+rVV10 is typically 20 to 40% too narrow, by our tests, and can be under half the real one."]}, "run_times": {"this_property": ["Our DFT code, r²SCAN single point, 2 runs (8 atoms): 3 s (45 k-points) and 5 s (192 k-points) on 4 vCPUs (AMD EPYC).", "Our DFT code, r²SCAN single point with band energies (8 atoms, 120 k-points, bands at 188 k-points): 5 s on 16 vCPUs (AMD EPYC).", "Our DFT code, r²SCAN single point with band energies, 4 runs (8 atoms): from 4 s (120 k-points, bands at 17 k-points) to 5 s (96 k-points, bands at 4 k-points) on 4 vCPUs (AMD EPYC), summing to 19 s.", "Our DFT code, HSE06 single point with band energies (8 atoms, 90 k-points, bands at 4 k-points): 1.9 min on 16 vCPUs (Intel Xeon).", "Our DFT code, r²SCAN DFPT Γ-point phonons, permittivity and Born charges with their ground state (8 atoms, 120 k-points, further k-points of its own for the field's response): 40 s on 16 vCPUs (Intel Xeon).", "pydefect, finite-size charge corrections, 26 runs: 2 to 3 s each on 4 vCPUs (AMD EPYC), summing to 66 s.", "Its runs, timed or not, include those on the perfect crystal, and any on an element, but not those behind its hull of competing phases."]}}